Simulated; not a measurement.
{"formula": "Zr4NiGe", "space_group": "P4/mcc", "property": "orbital make-up of the electronic states", "method": {"name": "r²SCAN, with Löwdin's projections of the states", "program": "our DFT code", "known_error": "In our tests on 61 crystals, our DFT code and VASP agreed within 0.05 eV on a centre and 1 point on a share nine times in ten, but another choice of orbitals often changes a share by 10 to 60% of itself, and typically moves a centre by 0.1 eV, or by 0.3 for an early metal's d and 0.7 for a metal's p."}, "notes": ["Our DFT code projects the states on free atoms' orbitals, made orthogonal by Löwdin's method, and our own script averages over energy, so counts and shares are approximate.", "A shell's centre is the mean energy of the middle 80% of its filled states, over all its element's atoms, and its marks are the means around their 10% and 90% points. Its count includes its share of the bonds, so a formally empty shell has one too.", "Energies are from the Fermi level, and states are counted down to −12 eV, or −17 for Zr 4d, Ge 4s and Ge 4p. A shell may have gaps between its marks, so its centre is a mean and needn't be a level. Weight in a distant band can pull a mark far out, and the centre too.", "Densities of states are of both spins, and are converged to about 5%, except beside narrow peaks and in dips. Those at the Fermi level are averaged over about 0.1 eV, so beside a steep edge they take in its tail.", "The rest of the states lies in shells that aren't named, such as most elements' outer s, or in no orbital, as between the atoms. Most metals' empty p shells aren't projected on, so their neighbours' counts and shares take in part of that weight."], "caution": "The crystal's structure or ground state is in some doubt; see the notes after the results.", "structure": {"cell": {"a": 6.574, "c": 5.372}, "sites": [["Zr", "8m", 0.1529, 0.3333, 0], ["Ni", "2a", 0, 0, 0.25], ["Ge", "2c", 0.5, 0.5, 0.25]], "relaxed_in": "r²SCAN", "starting_structure": "a calculated one from the Alexandria database"}, "values": {"filled_shells": {"Zr 4d": {"electrons_per_atom": 3.1, "centre_eV": -1.47, "lower_mark_eV": -3.7, "upper_mark_eV": -0.3}, "Ni 3d": {"electrons_per_atom": 8.8, "centre_eV": -2.35, "lower_mark_eV": -3.1, "upper_mark_eV": -1.3}, "Ge 4s": {"electrons_per_atom": 1.3, "centre_eV": -8.86, "lower_mark_eV": -10.6, "upper_mark_eV": -4.4}, "Ge 4p": {"electrons_per_atom": 3.0, "centre_eV": -2.89, "lower_mark_eV": -6.0, "upper_mark_eV": -1.0}}, "states_at_the_fermi_level_per_eV_per_atom": 0.86, "mean_states_per_eV_per_atom_in_ranges_from_the_fermi_level": {"−1.5 to 0 eV": 1.07, "−0.3 to 0 eV": 0.96, "0 to 0.3 eV": 0.87, "0 to 1.5 eV": 0.78}, "shares_at_the_fermi_level_percent": {"Zr 4d": 77, "Ni 3d": 5, "Ge 4p": 4, "Ge 4s": 1, "the rest": 13}, "states_at_the_fermi_level_per_eV_per_atom_of_its_element": {"Zr 4d": 1.0, "Ni 3d": 0.28, "Ge 4s": 0.037, "Ge 4p": 0.19}}, "ground_state": {"method": "r²SCAN", "program": "our DFT code", "energy_above_hull_meV_per_atom": 44, "magnetic_order": "ferromagnetic", "kind_of_order_is_decided_in_this_method": false}, "notes_on_the_results": {"notes": ["Within 1.5 eV of the Fermi level the density of states, per eV and atom and averaged over about 0.1 eV, is highest (1.59) at −0.40 eV. It stays above half of that from −1.03 to +0.42 eV. Within 1.5 eV of the Fermi level it is lowest (0.52) at the upper end of that range.", "The remaining notes are on the crystal's structure and ground state.", "DFT often gives a metal weak moments that the real one lacks, so this one's may not be real."]}, "run_times": {"this_property": ["Our DFT code, r²SCAN single point with density of states (12 atoms, 252 k-points, 1,200-point k-mesh for the density of states, spin-polarised): 40 s on 16 vCPUs (AMD EPYC)."]}}